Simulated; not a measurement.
{"formula": "Nb3AsN", "space_group": "Cmcm", "property": "optical response and colour of a metal", "method": {"name": "r²SCAN", "program": "dft", "known_error": "In our tests on 21 metals, its reflectance near 633 nm missed the measured one by 4 percentage points in the median, but by 19 to 28 in copper, TiN and AuAl₂, and in an earlier test by 38 in VN."}, "notes": ["The spectrum is that of independent particles, without local fields or spin–orbit coupling. The free electrons' damping isn't calculated, but taken as 0.1 eV. The transitions between bands are smeared by 0.1 eV, and their lifetimes, which would smooth peaks and dips, are left out.", "A reflectance is a flat surface's at normal incidence, and the colour is that of its mirror reflection in daylight. They and ε are means over polarisations. The film is free-standing and has that mean ε, and the sunlight is AM1.5G. The sphere is far smaller than the wavelength, and a value for a range is a mean over photon energy.", "The lowest plasmon is taken as the first energy at which ε₁ rises through zero with an ε₂ under 2, or under 5 if that zero is sharp. The strongest peak of energy loss can lie far higher. Over 8 eV ε₁ often grazes zero, so the plasmon can be many eV wide, and another zero could have counted. Its energy hasn't been tested against measurement."], "values": {"unscreened_plasma_energy_of_free_electrons_eV": 3.76, "least_unscreened_plasma_energy_over_polarisations_eV": 3.13, "polarisation_of_plasmon_and_onset": "along a", "lowest_plasmon_eV": 20.79, "interband_onset_eV": null, "reflectance_percent": {"450 nm": 55, "550 nm": 55, "633 nm": 57, "650 nm": 59}, "permittivity_at_633_nm": {"ε1": -2.7, "ε2": 21}, "interband_ε2": {"0.5 eV": 108, "0.75 eV": 56, "1 eV": 52, "1.25 eV": 39, "1.5 eV": 30, "2 eV": 21, "3 eV": 18, "5 eV": 9.8}, "plasmonic_quality_−ε1/ε2_at_633_nm": 0.12, "colour_CIELAB": {"L*": 79, "a*": 0, "b*": 0, "C*": 0}, "sunlight_absorbed_by_an_opaque_piece_percent": 37, "daylight_through_a_10_nm_film_percent": 20, "width_of_hyperbolic_range_eV": 0.0, "absorption_of_a_small_sphere_in_water_um2_per_um3": {"400 to 700 nm": 13, "700 to 1350 nm": 4.2}, "mean_interband_ε2_from_800_to_2500_nm": 52}, "structure": {"cell": {"a": 3.364, "b": 10.716, "c": 8.077}, "sites": [["Nb", "4c", 0, 0.054, 0.25], ["Nb", "8f", 0, 0.3704, 0.0501], ["As", "4c", 0, 0.746, 0.25], ["N", "4a", 0, 0, 0]], "relaxed_in": "r²SCAN", "starting_structure": "a calculated one from the Open Quantum Materials Database"}, "ground_state": {"method": "r²SCAN", "program": "dft", "energy_above_hull_meV_per_atom": 90, "magnetic_order": "none"}, "notes_on_the_results": {"notes": ["The free electrons' plasma energy is 3.76 eV (4.1 along a, 3.1 along b and 3.9 along c). The plasmon is given for light polarised along a, where the crystal conducts best. That polarisation's ε₁ first rises through zero at 2.04 eV, but with an ε₂ of 17 that is too damped to count as a plasmon. The lowest zero that is sharp, or has little loss, is the plasmon at 20.79 eV.", "For light polarised along a, the ε₂ of the transitions between bands is already over 1 at 0.3 eV, the lowest energy that is looked at, so no onset is given. A clear window, in which it stays under 1 just above the plasmon, is looked for only where the plasmon lies under 5 eV.", "At 633 nm, depending on the polarisation, it reflects 55% along a, 59% along b and 58% along c, a contrast of 4 points.", "The absorption of a small sphere of it in water has no strong, clear peak between 0.5 and 5 eV, but rises to 47 μm² per μm³ by 5 eV. The sphere's plasmon needs ε₁ near −3.5 and a small ε₂.", "From 5.53 eV to 7.30 eV, ε₁ is negative for one polarisation and positive for another, and that is the widest of several such stretches. But to count as hyperbolic it has to be larger in size than ε₂ in both, and no such range is 0.05 eV wide. Within that stretch it comes nearest at 6.44 eV, where ε is 1.4 + 7.6i along a, −1.7 + 9.1i along b and 0.76 + 10i along c."]}, "run_times": {"this_property": ["r²SCAN single point with independent-particle optics (10 atoms, 432 k-points, 216-point k-mesh for the optics, 136 bands, k·p interpolation between the k-points): 3.0 min on 4 vCPUs (Intel Xeon)."]}}